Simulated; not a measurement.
{"formula": "Ca2PdSn6", "space_group": "Amm2", "property": "Bader charges", "method": {"name": "r²SCAN, with Bader's analysis of the density", "program": "our DFT code", "known_error": "In our tests on over 100 crystals, our DFT code's and VASP's mean charges of an element differed by 0.01 e in the median, and by about 0.3 e at most, in perchlorates, where our DFT code's match a calculation with all the electrons."}, "notes": ["Sites are numbered by element in the order of the structure's list, and are given only where an element's atoms differ by 0.05 e or more.", "A Bader charge is not an oxidation state: in a salt it's usually smaller, and in an alloy it also counts how the atoms share the space.", "Our own script averages the atoms' charges, and gives any maximum of the density on a bond between two like atoms of a non-metal or metalloid to those atoms.", "Electrons between the atoms, as in an electride, count as an atom's unless the density has a maximum there.", "The values leave out spin–orbit coupling.", "The remaining notes are on the crystal's structure and ground state.", "r²SCAN puts grey tin, the reference for Sn, about 0.1 eV per atom too far below white tin, the metal (against the real difference in Mehl et al., arXiv:2010.07168). So a metal's formation energy can be about 0.1 eV too high for each Sn atom, as our fit to measured intermetallics also finds, with a wide scatter. That changes its energy above the hull only where elemental Sn is a competing phase."], "structure": {"cell": {"a": 4.49, "b": 4.427, "c": 24.456}, "sites": [["Ca", "2a", 0, 0, 0], ["Ca", "2a", 0, 0, 0.3375], ["Pd", "2b", 0.5, 0, 0.5539], ["Sn", "2a", 0, 0, 0.6136], ["Sn", "2a", 0, 0, 0.7316], ["Sn", "2b", 0.5, 0, 0.115], ["Sn", "2b", 0.5, 0, 0.2332], ["Sn", "2b", 0.5, 0, 0.4475], ["Sn", "2b", 0.5, 0, 0.8746]], "relaxed_in": "r²SCAN", "starting_structure": "a calculated one from the Alexandria database"}, "values": {"mean_charges_e": {"Ca": 1.4, "Pd": -1.01, "Sn": -0.3}, "charges_of_unlike_sites_e": {"Ca1": 1.43, "Ca2": 1.37, "Sn1": 0.06, "Sn2": -0.2, "Sn3": 0.09, "Sn4": -0.23, "Sn5": -0.71, "Sn6": -0.81}, "mean_basin_volumes_Å3": {"Ca": 15.4, "Pd": 24.6, "Sn": 31.3}}, "ground_state": {"method": "r²SCAN", "program": "our DFT code", "energy_above_hull_meV_per_atom": 50, "magnetic_order": "none"}, "run_times": {"this_property": ["Our DFT code, r²SCAN single point with Bader charges (9 atoms, 432 k-points): 59 s on 4 vCPUs (AMD EPYC)."]}}